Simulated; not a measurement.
{"formula": "Hg3CdTe4", "space_group": "Pmn2_1", "property": "Seebeck coefficient against doping and temperature", "of": {"carriers": "holes"}, "method": {"name": "Boltzmann equation at a constant relaxation time, on r²SCAN's bands with spin–orbit coupling and without rVV10", "program": "The DFT code and BoltzTraP2 26.3.1", "known_error": "In our tests on six undoped semimetals at 300 K, it had the wrong sign in four, and missed the measured coefficients by 9 to 177 μV/K. In later tests with the DFT code on ScAs and WSi₂, whose bands overlap by over 1 eV, it had the right signs, and missed their small coefficients by up to 7 μV/K. In our tests on 18 doped crystals with gaps under 1 eV in r²SCAN, it missed 76 measured coefficients by 24 μV/K in the median, and nine in ten by under 100. Our checks add no k-points between the lines that a note describes, so a value can occasionally be off by several times what they show, above all where many bands cross near an edge, as in a supercell."}, "notes": ["The undoped values hang on the gap, and the coefficient above all on the assumption that electrons and holes have the same relaxation time.", "Each mass is that of one parabolic band with as many holes and the same conductivity or Seebeck coefficient. Those are of the holes alone, and count the undoped crystal's own among them.", "The values without an axis are for grains of all orientations side by side.", "While one sign of carrier conducts, the coefficient depends on how the relaxation time changes with energy, and not on its length. The second set of values has scattering in proportion to the density of states, which in doped crystals missed measurements by more, nearly always falling short, and sometimes had the wrong sign.", "The highest power factor is sought among the dopings of 10¹⁷ to 10²¹ per cm³ that give the coefficient the carriers' own sign, and leave the Fermi level within 0.5 eV of the gap.", "Doping only moves the Fermi level in the static crystal's bands, which is crude at 10²¹ per cm³. Phonon drag and polarons are left out, and whether the crystal can be so doped or so heated isn't calculated."], "caution": "Some of these results are doubtful; see the notes after them.", "structure": {"cell": {"a": 9.207, "b": 7.975, "c": 7.572}, "sites": [["Hg", "2a", 0, 0.1663, 0], ["Hg", "4b", 0.25, 0.3329, 0.4989], ["Cd", "2a", 0, 0.8333, 0.5008], ["Te", "2a", 0, 0.1663, 0.626], ["Te", "2a", 0, 0.8331, 0.1271], ["Te", "4b", 0.2499, 0.6665, 0.6253]], "relaxed_in": "r²SCAN+rVV10", "starting_structure": "a calculated one from the Alexandria database"}, "values": {"net_doping_per_cm3": [1e+18, 1e+19, 1e+20, 1e+21], "seebeck_coefficient_microvolt_per_K": {"300 K": [-45, null, 96, 24], "600 K": [-66, 41, 156, 50], "900 K": [-66, -16, 177, 76]}, "seebeck_coefficient_with_scattering_by_density_of_states_microvolt_per_K": {"300 K": [null, -165, null, 6], "600 K": [null, null, null, 15], "900 K": [null, null, -133, 21]}, "seebeck_coefficient_by_axis_microvolt_per_K": {"a": {"300 K": [null, null, 91, 19], "600 K": [null, null, 151, 44], "900 K": [-61, -10, 172, 71]}, "b": {"300 K": [-36, 157, 92, 28], "600 K": [-59, 48, 152, 53], "900 K": [-60, -8, 175, 76]}, "c": {"300 K": [null, 164, 107, 26], "600 K": [-80, 28, 167, 54], "900 K": [-78, -29, 184, 81]}}, "conductivity_over_relaxation_time_1e18_per_ohm_m_s": {"300 K": [null, 0.56, 3.8, 33], "600 K": [1.3, 1.1, 3.8, 32], "900 K": [2.3, 2.0, 4.0, 31]}, "conductivity_over_relaxation_time_by_axis_1e18_per_ohm_m_s": {"a": {"300 K": [null, null, 4.0, 33], "600 K": [1.3, null, 4.0, 31], "900 K": [2.3, 2.0, 4.0, 30]}, "b": {"300 K": [0.43, 0.62, 4.0, 34], "600 K": [1.3, 1.1, 3.9, 33], "900 K": [2.3, 2.0, 4.0, 32]}, "c": {"300 K": [null, 0.43, 3.4, 34], "600 K": [1.2, 0.97, 3.5, 33], "900 K": [2.4, 2.0, 3.8, 33]}}, "undoped_seebeck_coefficient_microvolt_per_K": {"300 K": null, "600 K": -74, "900 K": -70}, "undoped_seebeck_coefficient_with_scattering_by_density_of_states_microvolt_per_K": {"300 K": null, "600 K": null, "900 K": null}, "undoped_seebeck_coefficient_by_axis_microvolt_per_K": {"a": {"300 K": null, "600 K": null, "900 K": -65}, "b": {"300 K": null, "600 K": -68, "900 K": -64}, "c": {"300 K": null, "600 K": -87, "900 K": -81}}, "undoped_conductivity_over_relaxation_time_1e18_per_ohm_m_s": {"300 K": null, "600 K": 1.3, "900 K": 2.4}, "undoped_conductivity_over_relaxation_time_by_axis_1e18_per_ohm_m_s": {"a": {"300 K": null, "600 K": 1.4, "900 K": 2.4}, "b": {"300 K": 0.51, "600 K": 1.3, "900 K": 2.4}, "c": {"300 K": 0.43, "600 K": 1.3, "900 K": 2.5}}, "undoped_carriers_of_each_sign_per_cm3": {"300 K": 8.9e+17, "600 K": 3.4e+18, "900 K": 7.7e+18}, "fermi_level_below_the_valence_band_top_eV": {"300 K": [-0.03, 0.02, 0.12, 0.45], "600 K": [-0.1, -0.04, 0.1, 0.45], "900 K": [-0.16, -0.11, 0.06, 0.43]}, "conductivity_mass_in_electron_masses": {"300 K": [null, 0.59, 0.74, 0.84], "600 K": [0.69, 0.7, 0.75, 0.87], "900 K": [0.75, 0.75, 0.78, 0.9]}, "seebeck_mass_in_electron_masses": {"300 K": [0.48, null, 0.74, 0.81], "600 K": [0.68, 0.69, 0.76, 0.85], "900 K": [0.75, 0.75, 0.78, 0.88]}, "highest_power_factor_over_relaxation_time_1e10_W_per_m_K2_s": {"300 K": null, "600 K": 11, "900 K": 20}, "doping_at_that_power_factor_per_cm3": {"300 K": null, "600 K": 3e+20, "900 K": 5e+20}, "seebeck_coefficient_at_that_power_factor_microvolt_per_K": {"300 K": null, "600 K": 108, "900 K": 112}, "gap_of_these_bands_eV": 0.0}, "ground_state": {"method": "r²SCAN+rVV10", "program": "dft", "energy_above_hull_meV_per_atom": 10, "magnetic_order": "none"}, "notes_on_the_results": {"notes": ["The undoped crystal's own electrons and holes change the coefficient by 10 μV/K or more up to 10¹⁹ per cm³ at 300 K, up to 10¹⁹ at 600 K and up to 10²⁰ at 900 K, and the second set's often at heavier doping and lower temperature too. Those values, of which some even have their sign reversed, hang on the gap, and on giving electrons and holes the same relaxation time. r²SCAN can close a real gap.", "The bands have next to no gap or overlap, against a gap or overlap of under 0.05 eV without spin–orbit coupling. A narrow gap or an overlap can change much with the method, and these results with it.", "Within 0.3 eV of their top, the valence bands have maxima at a point near k = (0, 0, 0.04) (2 valleys) and at Γ (one valley, 0.27 eV lower). Here k is in the reciprocal axes of the conventional cell. Valleys with a barrier of under 15 meV between them count as one. Where two bands cross, the interpolation can make the crossing look like a valley.", "The sums count the calculated bands' states within 1.2 eV of the band edges, with BoltzTraP2's limit on the Fermi function's argument (fd._FD_XMAX) set to 60. For the second set, our script finds the mean squared velocity at each energy in bins of 0.005 meV, on up to eight randomly shifted k-meshes.", "BoltzTraP2 interpolated the bands from 393 k-points that symmetry leaves distinct, and misses further points near the edges by about 1 meV. The crystal's lattice planes lie up to 9.2 Å apart, so each k-point near a band edge was put on a line of 12 across the zone, at right angles to those planes. As a check, the sums were repeated with lines of half as many, and with a Fourier series that is smoother from one line to the next, and on a coarser mesh of the interpolated bands, each time with other random shifts. That changes the given tables of Seebeck coefficients and conductivities by 5% or less, with a coefficient's size taken as at least 86 μV/K and at most 500. Any that it changes by over 5%, or doesn't give, is null, as is an axis's coefficient wherever its conductivity is. So is any mass or power factor that rests on one, or itself changes by over 10%, or whose best doping isn't settled.", "If the real crystal has a gap, even HSE06 may leave it too narrow or closed, since the structure was relaxed without one, which can move the bonds that set it.", "The remaining notes are on the crystal's structure and ground state.", "Another structure of this formula, one from the Materials Project in space group P-43m, lies 6 meV per atom below the crystal.", "The ground state's bands, in r²SCAN+rVV10, touch or overlap only slightly, and that functional can close a real gap."]}, "run_times": {"this_property": ["r²SCAN single point (16 atoms, 3×3×3 k-mesh): 22 s on 4 vCPUs (AMD EPYC).", "r²SCAN single point (16 atoms, 160 k-points): 28 s on 16 vCPUs (AMD EPYC).", "r²SCAN single point with band energies, 2 runs (16 atoms, 96 k-points): 21 s (bands at 4 k-points) and 53 s (bands at 95 k-points) on 16 vCPUs (AMD EPYC).", "r²SCAN+SOC single point with band energies, 4 runs (16 atoms, 96 k-points): from 1.8 min (bands at 25 k-points) to 2.6 min (bands at 58 k-points) on 16 vCPUs (AMD EPYC), summing to 9.1 min.", "r²SCAN+SOC single point with band energies, 2 runs (16 atoms, 96 k-points, bands at 138 k-points): 3.8 to 8.9 min each on 16 vCPUs (Intel Xeon).", "BoltzTraP2, band interpolation and Boltzmann transport, 4 runs (16 atoms, 16 bands): from 11 s to 37 s (both of those: 393 irreducible k-points) on 4 vCPUs (AMD EPYC), summing to 81 s.", "BoltzTraP2, band interpolation and search for valleys (16 atoms, 16 bands, 123 irreducible k-points): 5 s on 4 vCPUs (AMD EPYC).", "Together these used 6.4 vCPU-hours."]}}